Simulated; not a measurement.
{"formula": "BaCaMg2Ni", "space_group": "P4/mmm", "property": "optical response and colour of a metal", "method": {"name": "r²SCAN", "program": "dft", "known_error": "In our tests on 21 metals, its reflectance near 633 nm missed the measured one by 4 percentage points in the median, but by 19 to 28 in copper, TiN and AuAl₂, and in an earlier test by 38 in VN."}, "notes": ["The spectrum is that of independent particles, without local fields or spin–orbit coupling. The free electrons' damping isn't calculated, but taken as 0.1 eV. The transitions between bands are smeared by 0.1 eV, and their lifetimes, which would smooth peaks and dips, are left out.", "A reflectance is a flat surface's at normal incidence, and the colour is that of its mirror reflection in daylight. They and ε are means over polarisations. The film is free-standing and has that mean ε, and the sunlight is AM1.5G. The sphere is far smaller than the wavelength, and a value for a range is a mean over photon energy.", "These are the figures of the magnetic order that is given, and can change much with that order. The plasma energy and colour can be far off if the moments are false.", "The lowest plasmon is taken as the first energy at which ε₁ rises through zero with an ε₂ under 2, or under 5 if that zero is sharp. The strongest peak of energy loss can lie far higher. Over 8 eV ε₁ often grazes zero, so the plasmon can be many eV wide, and another zero could have counted. Its energy hasn't been tested against measurement.", "The remaining notes are on the crystal's structure and ground state.", "r²SCAN can give a metal moments that are too large, or that the real one lacks, and can choose the wrong order."], "structure": {"cell": {"a": 5.237, "c": 5.266}, "sites": [["Ba", "1a", 0, 0, 0], ["Ca", "1c", 0.5, 0.5, 0], ["Mg", "2e", 0, 0.5, 0.5], ["Ni", "1d", 0.5, 0.5, 0.5]], "relaxed_in": "r²SCAN", "starting_structure": "a calculated one from the Alexandria database"}, "values": {"unscreened_plasma_energy_of_free_electrons_eV": 3.24, "least_unscreened_plasma_energy_over_polarisations_eV": 3.06, "polarisation_of_plasmon_and_onset": "along c", "lowest_plasmon_eV": 9.84, "interband_onset_eV": null, "reflectance_percent": {"450 nm": 50, "550 nm": 52, "633 nm": 50, "650 nm": 50}, "permittivity_at_633_nm": {"ε1": -0.61, "ε2": 16}, "interband_ε2": {"0.5 eV": 32, "0.75 eV": 21, "1 eV": 17, "1.25 eV": 14, "1.5 eV": 14, "2 eV": 15, "3 eV": 8.4, "5 eV": 3.5}, "plasmonic_quality_−ε1/ε2_at_633_nm": 0.04, "colour_CIELAB": {"L*": 77, "a*": -2, "b*": 2, "C*": 3}, "sunlight_absorbed_by_an_opaque_piece_percent": 48, "daylight_through_a_10_nm_film_percent": 32, "width_of_hyperbolic_range_eV": 0.0, "absorption_of_a_small_sphere_in_water_um2_per_um3": {"400 to 700 nm": 23, "700 to 1350 nm": 8.8}, "mean_interband_ε2_from_800_to_2500_nm": 18}, "ground_state": {"method": "r²SCAN", "program": "dft", "energy_above_hull_meV_per_atom": 89, "magnetic_order": "ferromagnetic"}, "notes_on_the_results": {"notes": ["The free electrons' plasma energy is 3.24 eV (3.1 across c and 3.6 along c). The plasmon is given for light polarised along c, where the crystal conducts best. That polarisation's ε₁ first rises through zero at 1.38 eV, but with an ε₂ of 8.5 that is too damped to count as a plasmon. The lowest zero that is sharp, or has little loss, is the plasmon at 9.84 eV.", "For light polarised along c, the ε₂ of the transitions between bands is already over 1 at 0.3 eV, the lowest energy that is looked at, so no onset is given. A clear window, in which it stays under 1 just above the plasmon, is looked for only where the plasmon lies under 5 eV.", "At 633 nm, by axis, ε is −2.4 + 17i across c and 3.0 + 13i along c. Depending on the polarisation, it reflects 54% across c and 43% along c, a contrast of 11 points.", "The absorption of a small sphere of it in water has no strong, clear peak between 0.5 and 5 eV, but rises to 139 μm² per μm³ by 5 eV. The sphere's plasmon needs ε₁ near −3.5 and a small ε₂.", "From 1.79 eV to 2.83 eV, ε₁ is negative for one polarisation and positive for another, and that is the widest of several such stretches. But to count as hyperbolic it has to be larger in size than ε₂ in both, and no such range is 0.05 eV wide. Within that stretch it comes nearest at 2.04 eV, where ε is −2.8 + 16i across c and 2.2 + 13i along c."]}, "run_times": {"this_property": ["r²SCAN single point with independent-particle optics (5 atoms, 588 k-points, 294-point k-mesh for the optics, 85 bands, k·p interpolation between the k-points, spin-polarised): 93 s on 4 vCPUs (Intel Xeon)."]}}